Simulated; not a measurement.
{"formula": "Ba2Nb2O7", "space_group": "C2/m", "property": "Seebeck coefficient against doping and temperature", "of": {"carriers": "electrons"}, "method": {"name": "Boltzmann equation at a constant relaxation time, on HSE06's bands with spin–orbit coupling, as our own script fitted them to its levels and r²SCAN's", "program": "The DFT code and BoltzTraP2 26.3.1", "known_error": "In our only tests with gaps over 1 eV in r²SCAN, on three oxides and TiCoSb, whose gaps reach 2.2 eV, it fell short of all 14 measured coefficients, typically by a third."}, "notes": ["BoltzTraP2 interpolated the bands from 161 k-points that symmetry leaves distinct, and misses further points near the edges by about 2 meV.", "Each mass is that of one parabolic band with as many electrons and the same conductivity or Seebeck coefficient.", "The values without an axis are for grains of all orientations side by side. In so low a symmetry the axes are the conductivity's principal ones, which are found anew at each doping and temperature.", "While one sign of carrier conducts, the coefficient depends on how the relaxation time changes with energy, and not on its length. The second set of values has scattering in proportion to the density of states, which in doped crystals missed measurements by more, nearly always falling short, and sometimes had the wrong sign.", "Doping only moves the Fermi level in the static crystal's bands, which is crude at 10²¹ per cm³. Phonon drag and polarons are left out, and whether the crystal can be so doped or so heated isn't calculated.", "The remaining notes are on the crystal's structure and ground state.", "In a wide-gap oxide of Ti, V, Nb, Ta, Mo or W, the gap in r²SCAN is typically 0 to 15% below the measured edge of absorption, by our tests."], "caution": "The crystal's structure or ground state is in some doubt; see the notes after the results.", "values": {"net_doping_per_cm3": [1e+18, 1e+19, 1e+20, 1e+21], "seebeck_coefficient_microvolt_per_K": {"300 K": [-446, -256, -128, -52], "600 K": [-609, -413, -237, -104], "900 K": [-702, -504, -312, -148]}, "seebeck_coefficient_with_scattering_by_density_of_states_microvolt_per_K": {"300 K": [-379, -190, -19, 7], "600 K": [-494, -297, -110, 22], "900 K": [-578, -380, -186, -23]}, "seebeck_coefficient_by_axis_microvolt_per_K": {"best conducting": {"300 K": [-448, -258, -132, -61], "600 K": [-629, -433, -256, -109], "900 K": [-714, -516, -323, -150]}, "second": {"300 K": [-455, -266, -144, -46], "600 K": [-608, -412, -233, -96], "900 K": [-696, -498, -306, -141]}, "third": {"300 K": [-436, -245, -102, -43], "600 K": [-582, -387, -210, -102], "900 K": [-688, -491, -302, -155]}}, "conductivity_over_relaxation_time_1e18_per_ohm_m_s": {"300 K": [0.045, 0.44, 3.5, 17], "600 K": [0.026, 0.26, 2.3, 14], "900 K": [0.016, 0.16, 1.5, 11]}, "conductivity_over_relaxation_time_by_axis_1e18_per_ohm_m_s": {"best conducting": {"300 K": [0.048, 0.48, 3.9, 24], "600 K": [0.03, 0.3, 2.7, 19], "900 K": [0.019, 0.19, 1.8, 14]}, "second": {"300 K": [0.044, 0.44, 3.7, 17], "600 K": [0.028, 0.28, 2.4, 14], "900 K": [0.016, 0.16, 1.5, 11]}, "third": {"300 K": [0.042, 0.41, 3.0, 9.2], "600 K": [0.021, 0.21, 1.7, 8.3], "900 K": [0.011, 0.11, 1.0, 6.9]}}, "fermi_level_above_the_conduction_band_bottom_eV": {"300 K": [-0.06, 0.0, 0.09, 0.21], "600 K": [-0.22, -0.1, 0.03, 0.19], "900 K": [-0.43, -0.25, -0.06, 0.14]}, "conductivity_mass_in_electron_masses": {"300 K": [0.63, 0.64, 0.8, 1.7], "600 K": [1.1, 1.1, 1.2, 2.1], "900 K": [1.8, 1.8, 1.9, 2.7]}, "seebeck_mass_in_electron_masses": {"300 K": [0.69, 0.72, 1.1, 1.8], "600 K": [1.2, 1.2, 1.4, 1.9], "900 K": [1.7, 1.7, 1.7, 2.0]}, "highest_power_factor_over_relaxation_time_1e10_W_per_m_K2_s": {"300 K": 7.7, "600 K": 17, "900 K": 23}, "doping_at_that_power_factor_per_cm3": {"300 K": 4e+20, "600 K": 4e+20, "900 K": 7e+20}, "seebeck_coefficient_at_that_power_factor_microvolt_per_K": {"300 K": -95, "600 K": -147, "900 K": -167}, "with_a_coefficient_of_at_least_100_microvolt_per_K": {"highest_power_factor_over_relaxation_time_1e10_W_per_m_K2_s": {"300 K": 7.7}, "doping_at_that_power_factor_per_cm3": {"300 K": 3e+20}, "seebeck_coefficient_at_that_power_factor_microvolt_per_K": {"300 K": -101}}, "gap_of_these_bands_eV": 5.81}, "structure": {"cell": {"a": 8, "b": 10.5, "c": 5.454, "beta": 101.44}, "sites": [["Ba", "4g", 0, 0.3024, 0], ["Nb", "4i", 0.2239, 0, 0.4161], ["O", "2c", 0, 0, 0.5], ["O", "4i", 0.3845, 0, 0.7057], ["O", "8j", 0.2411, 0.1432, 0.2315]], "relaxed_in": "r²SCAN", "starting_structure": "a calculated one from the Alexandria database"}, "ground_state": {"method": "r²SCAN", "program": "dft", "energy_above_hull_meV_per_atom": 105, "magnetic_order": "none"}, "notes_on_the_results": {"notes": ["The bands are r²SCAN's, corrected by a fit to HSE06's own levels at 56 k-points. Near the edges the fit misses a point that is left out of it by about 3 meV, on average.", "The bands have a gap of 5.81 eV, against a gap of 4.81 eV in r²SCAN with spin–orbit coupling.", "Within 0.3 eV of their bottom, the conduction bands have minima at Γ (one valley), at the zone-boundary point k = (0.5, 0.5, 0) (one valley, 0.14 eV higher), at a point near k = (0.18, 0.02, 0.01) (2 valleys, 0.26 eV higher) and at the zone-boundary point k = (0, 1, 0.5) (one valley, 0.29 eV higher). Here k is in the reciprocal axes of the conventional cell. Valleys with a barrier of under 15 meV between them count as one.", "The highest power factor is sought among the dopings of 10¹⁷ to 10²¹ per cm³ that give the coefficient the carriers' own sign, and leave the Fermi level within 0.5 eV of the gap. At 300 K its coefficient is under 100 μV/K in size, so the carriers' own conduction of heat would leave a poor thermoelectric.", "The remaining notes are on the crystal's structure and ground state.", "Another structure of this formula, one built by analogy with a form of Sr₂Nb₂O₇, in space group Cmc2_1, lies 95 meV per atom below the crystal."]}, "run_times": {"this_property": ["r²SCAN+SOC single point with band energies, 5 runs (11 atoms, 48 k-points): from 6 s (bands at 4 k-points) to 29 s (bands at 129 k-points) on 16 vCPUs (AMD EPYC), summing to 67 s.", "Gaussian-process model of a hybrid's correction to the bands, 3 runs: 2 to 3 s each on 4 vCPUs (Intel Xeon), summing to 8 s.", "HSE06+SOC single point with band energies, 2 runs (11 atoms, 16 k-points, light settings): 54 s (bands at 20 k-points) and 95 s (bands at 27 k-points) on 16 vCPUs (AMD EPYC).", "BoltzTraP2, band interpolation and Boltzmann transport (11 atoms, 14 bands, 161 irreducible k-points): 10 s on 4 vCPUs (Intel Xeon).", "BoltzTraP2, band interpolation and search for valleys (11 atoms, 14 bands, 161 irreducible k-points): 5 s on 4 vCPUs (Intel Xeon).", "Together these used 59 vCPU-minutes."]}}